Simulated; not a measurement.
{"formula": "PdCuSn", "space_group": "I4mm", "property": "Mössbauer parameters", "of": {"nucleus": "119Sn"}, "method": {"name": "r²SCAN", "program": "dft", "known_error": "In our tests its isomer shifts missed 27 measured ones by 0.12 mm/s on average, and its splittings were typically a quarter off, and too large for tin(II)."}, "notes": ["The parameters are for atoms at rest. Velocities are for the γ ray of 23.87 keV. The splitting has the sign of eQVzz, for the excited level's tabulated quadrupole moment Q of −132 mb (Stone, IAEA, INDC(NDS)-0833, 2021).", "The isomer shift is against CaSnO₃ or SnO₂, from the density at the nucleus by a straight line that is fitted to the measured shifts of 27 sites. How well it ranks similar crystals hasn't been tested.", "Spin–orbit coupling is left out, which can move the gradients at and beside Sn. In our tests it moved some heavy elements' by next to nothing, and Bi's in Bi₂Se₃ by over half."], "structure": {"cell": {"a": 3.412, "c": 8.282}, "sites": [["Pd", "2a", 0, 0, 0], ["Cu", "2a", 0, 0, 0.3421], ["Sn", "2a", 0, 0, 0.6702]], "relaxed_in": "r²SCAN", "starting_structure": "a calculated one from the Alexandria database"}, "values": {"sites": {"Sn": {"isomer_shift_mm_per_s": 1.81, "quadrupole_splitting_mm_per_s": 1.11, "Vzz_1e21_V_per_m2": -13.4, "asymmetry": 0, "Vzz_axis": "along c (along its bonds to Cu and Pd)"}}}, "ground_state": {"method": "r²SCAN", "program": "dft", "energy_above_hull_meV_per_atom": 113, "magnetic_order": "none"}, "notes_on_the_results": {"notes": ["By Löwdin's projections, Sn's valence shell holds 1.47 s and 2.89 p electrons, of which the p orbital along the axis of Vzz holds 1.11 electrons, and the two across it 0.89 each on average. These counts move charge from anions to cations, so they compare only between sites with like neighbours, and to about 0.03 electron. In our tests such counts followed large changes of a gradient, but not always those of about 10%. In a few test crystals an s electron was worth about +3.6 mm/s of shift, and a p electron −0.4."]}, "run_times": {"this_property": ["r²SCAN single point with electric field gradients (3 atoms, 21,952 k-points): 45 s on 16 vCPUs (Intel Xeon).", "r²SCAN single point with electric field gradients (3 atoms, 9,000 k-points): 53 s on 4 vCPUs (Intel Xeon).", "r²SCAN single point (3 atoms, 4,608 k-points): 32 s on 4 vCPUs (Intel Xeon).", "Together these used 18 vCPU-minutes."]}}